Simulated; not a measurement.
{"formula": "GaN", "space_group": "P6_3mc", "property": "the elastic constants, and the bulk, shear and Young's moduli", "method": {"name": "small strains, starting from the crystal as relaxed in r²SCAN+D4", "program": "our DFT code", "run_in": "r²SCAN+D4", "as_run": ["Our DFT code strained the relaxed crystal, in r²SCAN+D4."], "in_general": "The cell is strained slightly along each independent direction, its atoms are relaxed, and the elastic constants are read from the stresses, in the ground state's own method and magnetic order. The moduli are Hill's means for a dense polycrystal at 0 K. They say how a perfect crystal gives at first, and nothing of when it yields or breaks. Our DFT code, VASP or ABINIT gives the forces and stresses, and our own scripts fit the constants to them. Outside our DFT code they also relax the atoms, and they correct VASP's stress for its cutoff."}, "notes": ["Our DFT code strained the relaxed crystal, in r²SCAN+D4."], "values": {"bulk_modulus_in_GPa": 202, "shear_modulus_in_GPa": 115, "Young's_modulus_in_GPa": 290}, "structure": {"cell": {"a": 3.173, "c": 5.166}, "sites": [["Ga", "2b", "1/3", "2/3", 0], ["N", "2b", "1/3", "2/3", 0.3768]], "relaxed_in": "r²SCAN+D4", "starting_structure": "a calculated one from the Materials Project"}, "notes_on_the_results": {"notes": ["Elastic constants in GPa (atoms relaxed under strains of about 1%, x along a and y in the plane of a and b): C₁₁ = 369, C₁₂ = 137, C₁₃ = 98.4, C₃₃ = 408, C₄₄ = 98.6.", "A polycrystal, by Hill's mean: bulk modulus 202 GPa, shear modulus 115 GPa, Young's modulus 290 GPa, Poisson's ratio 0.26.", "A scan of these strained cells with the program dftd4 found no sharp step in D4."]}, "run_times": {"this_calculation": ["Our DFT code, r²SCAN+D4 relaxation in a fixed cell for the elastic constants, 5 runs (4 atoms, 486 k-points): from 7 s to 18 s (both of those: 3 steps) on 4 vCPUs (Intel Xeon), summing to 57 s.", "dftd4, D4 dispersion coefficients under strain (4 atoms): 1 s on 4 vCPUs (AMD EPYC).", "Together these used 3.9 vCPU-minutes."]}}